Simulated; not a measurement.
{"material": "Fddd TiGe₂(001) on P6₄22 TaSi₂(0001)", "family": "joints between two conductors", "design": {"substrate": "TaSi2", "film": "TiGe2", "fit": 1}, "method": "One abrupt interface between two stoichiometric slabs in vacuum, at 0 K, with the film strained to the substrate. Indices are on the axes of each space group's standard setting. Each crystal was relaxed beforehand in r²SCAN+rVV10 in VASP. The learned potential PET-MAD ranked its faces and endings, and with D3 chose the arrangement, and but for magnetic metals and some other magnets set the film's thinning and inner displacements and each slab's far face, which DFT holds as they are. r²SCAN+rVV10 in our DFT code (PAW, 480 eV, dipole correction) relaxed up to 6 Å on each side of the interface, and the same atoms of each slab alone, for up to three pairs of endings. The values are those of the pair with the highest work of separation less the cost of its two cuts, which is the potential's less what the bare slabs gain in DFT.", "check_against_measurements": {"summary": "The works were compared with published values for 30 pairs. The 6 pairs of solid elements, whose values rest on estimated surface energies, were 0.27 J/m² off (root mean square), but the 24 of a metal on a carbide, nitride or boride, mostly measured as liquid drops and then raised by 28% (the median by which the solid metals' calculated surface energies exceed their liquids' measured surface tensions), were 1.3 J/m² too high on average, and their differences hardly beat predicting none (1.15 against 1.26 J/m²). The work functions of 41 faces, nearly all of elements, were 0.31 eV off, and 0.11 eV too low on average. Works between other compounds, and the distance, are unchecked. About a fifth of the library was added after this comparison: most of its magnets, ordered alloys and semimetals, every crystal of over 24 atoms, and those with Pr, Nd or a noble gas.", "properties": {"work of separation": {"bar": "missed, with an error in a change of 1.18 J/m², against a bar of 0.45 and 1.44 for predicting no change", "least_change_taken_as_resolved": "1.45 J/m²"}, "contact potential": {"bar": "missed, with an error in a change of 0.41 eV, against a bar of 0.30 and 0.82 for predicting no change", "least_change_taken_as_resolved": "0.45 eV"}}}, "warnings": ["Nothing tests how far the two crystals would react in time, or whether this interface could be grown. Other faces, endings or oxygen contents can give very different values."], "substrate": {"formula": "TaSi2", "space_group": "P6_422", "lattice_lengths_A": [4.767, 4.767, 6.553], "face": "(0001)", "cells_in_the_ending": 1, "outer_planes_before_relaxing": "TaSi₂, TaSi₂ at 2.2 Å", "on_the_relaxed_bare_face": "each element's outermost atom lies at a depth of 0.0 Å for Si and 0.2 Å for Ta", "bare_work_function_eV": 4.25}, "film": {"formula": "TiGe2", "space_group": "Fddd", "lattice_lengths_A": [5.016, 8.589, 8.74], "face": "(001)", "cells_in_the_ending": 1, "outer_planes_before_relaxing": "TiGe₂, TiGe₂ at 2.2 Å", "on_the_relaxed_bare_face": "each element's outermost atom lies at a depth of 0.0 Å for Ge and 0.2 Å for Ti", "note": "The lattice lengths are the unstrained crystal's, and the bare levels the strained film's.", "bare_work_function_eV": 4.05}, "fit": "1 cell of TiGe₂(001) on 1 of TaSi₂(0001), with [100] along [11-20], in 19.7 Å² and 36 atoms; the film is strained by −3.9% and −5.0% in the plane and +3.1% along its normal", "values": {"work_of_separation_J_per_m2": 4.33, "shortest_distance_across_A": 2.57, "contact_potential_eV": -0.2}, "standard_errors": {}, "definitions": {"work_of_separation_J_per_m2": "The energy to part the interface into two relaxed slabs, with the film still strained.", "shortest_distance_across_A": "The shortest distance between an atom of the substrate and one of the film.", "contact_potential_eV": "The film's work function less the substrate's, on the bare faces that join."}, "search": ["the learned potential PET-MAD, with D3's dispersion, relaxed 48 placings, and has a work of separation of 4.46 J/m² for this one", "TaSi₂ ends, before relaxing and in one cell of its face, in TaSi₂, TaSi₂ at 2.2 Å", "TiGe₂ ends, before relaxing and in one cell of its face, in TiGe₂, TiGe₂ at 2.2 Å"], "other_endings": [], "bonding": "shortest distance across 2.57 Å (Ti–Si, the film's atom first); contacts within 1.17 times their covalent radii and 0.7 Å of both atoms' shortest: Ti–Si 10.2 per nm² at 2.57 Å, Ge–Si 10.2 per nm² at 2.57 Å, Ge–Ta 10.2 per nm² at 2.64 Å, Ti–Ta 10.2 per nm² at 3.24 Å", "structure": {"cell_A": [[4.767, 0.0, 0.0], [-2.384, 4.129, 0.0], [0.0, 0.0, 38.4]], "symbols": "Ta Si Si Ta Si Si Ta Si Si Ta Si Si Ta Si Si Ta Si Si Ti Ge Ge Ti Ge Ge Ti Ge Ge Ti Ge Ge Ti Ge Ge Ti Ge Ge", "substrate_atoms": 18, "positions_from_the_learned_potential_A": [[1.19, 2.06, 7.18], [-1.23, 3.4, 7.07], [3.61, 0.73, 7.07], [2.38, 0.0, 9.27], [2.39, 2.82, 9.28], [-0.0, 1.31, 9.28], [3.58, 2.06, 11.44], [1.24, 3.47, 11.44], [1.14, 0.67, 11.44], [1.19, 2.06, 13.63], [-1.25, 3.47, 13.61], [3.63, 0.66, 13.61], [-0.0, 4.13, 15.79], [2.39, 2.82, 15.78], [-0.01, 1.3, 15.78], [3.57, 2.07, 17.94], [1.22, 3.39, 17.94], [1.16, 0.74, 17.94], [1.19, 2.06, 31.18], [3.65, 0.68, 31.33], [-1.27, 3.45, 31.32], [2.38, 4.13, 28.97], [2.41, 1.35, 29.04], [-0.03, 2.77, 29.04], [3.57, 2.07, 26.79], [1.2, 0.72, 26.79], [1.18, 3.42, 26.79], [2.38, 0.0, 24.55], [-0.0, 1.35, 24.57], [2.38, 2.78, 24.57], [1.19, 2.07, 22.35], [3.58, 0.72, 22.35], [-1.2, 3.41, 22.34], [4.76, 0.0, 20.11], [2.34, 1.32, 20.13], [0.03, 2.81, 20.13]], "relaxed_positions_A": [[1.19, 2.06, 7.18], [-1.23, 3.4, 7.07], [3.61, 0.73, 7.07], [2.38, 0.0, 9.27], [2.39, 2.82, 9.28], [-0.0, 1.31, 9.28], [3.58, 2.06, 11.44], [1.24, 3.47, 11.44], [1.14, 0.67, 11.44], [1.19, 2.07, 13.65], [-1.25, 3.48, 13.63], [3.64, 0.65, 13.63], [-0.0, 4.13, 15.82], [2.4, 2.83, 15.81], [-0.02, 1.3, 15.81], [3.57, 2.06, 17.97], [1.23, 3.38, 17.99], [1.16, 0.75, 17.99], [1.19, 2.06, 31.24], [3.66, 0.68, 31.38], [-1.26, 3.44, 31.38], [2.38, 4.13, 29.03], [2.41, 1.35, 29.1], [-0.03, 2.77, 29.09], [3.57, 2.06, 26.84], [1.2, 0.72, 26.85], [1.18, 3.42, 26.84], [2.38, 0.0, 24.61], [0.0, 1.36, 24.63], [2.38, 2.77, 24.63], [1.19, 2.07, 22.41], [3.59, 0.72, 22.41], [-1.2, 3.42, 22.41], [4.77, 0.0, 20.16], [2.35, 1.33, 20.19], [0.03, 2.8, 20.19]], "largest_force_eV_per_A": 0.013}, "run_times": ["structure search with the learned potential PET-MAD and D3 (36 atoms): 67 s on 16 vCPUs (AMD EPYC).", "r²SCAN+rVV10 relaxation of a slab in our DFT code, 3 runs (18 to 36 atoms): 23 to 96 s each on 16 vCPUs (AMD EPYC, Intel Xeon).", "r²SCAN+rVV10 single point of a slab in our DFT code, 3 runs (18 to 36 atoms): 18 to 65 s each on 16 vCPUs (Intel Xeon)."]}